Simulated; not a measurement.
{"formula": "Ba2Y2O5", "space_group": "C2/m", "property": "point defect", "of": {"defect": "La on Ba's site"}, "method": {"name": "HSE06 supercell at one k-point, with the atoms held where r²SCAN left them after a search in PBEsol, and corrected for its size", "program": "VASP 6.6.1, with our DFT code for the band gap and the permittivities, and pydefect 0.10.1 for the correction", "known_error": "Twenty donors' levels were 0.13 eV from measured ones on average, but the eight deeper than 0.1 eV were 0.3 off and the worst 1.2."}, "notes": ["Charges from +1 to −1 were calculated, in a supercell of 72 atoms whose images lie 11.1 Å apart. There, at one mean-value k-point, away from Γ, VASP relaxed ten defect structures with PBEsol, and then, with r²SCAN, the best at each charge that the defect held. A relaxation stops, often at its first step in the second functional, once it is predicted to gain under 4 meV more in the first or 8 meV in the second, and that gain is counted. One that runs out of steps may have up to 50 meV left. The size correction (after Kumagai and Oba) uses a static permittivity of 13.9 to 19.9 by axis.", "Only the nearest neighbours are listed, so longer bonds may be left out.", "The remaining notes are on the crystal's structure and ground state.", "The gap in r²SCAN is typically 20 to 30% too narrow, by our tests."], "caution": "Some of these results are doubtful; see the notes after them.", "values": {"host_band_gap_eV": 4.35, "stable_charges": [1, 0], "transition_levels": [{"charges": "+1/0", "above_valence_band_eV": 4.31, "below_conduction_band_eV": 0.04, "kind": "shallow donor"}]}, "structure": {"cell": {"a": 12.346, "b": 4.299, "c": 7.082, "beta": 123.71}, "sites": [["Ba", "4i", 0.3702, 0, 0.0214], ["Y", "4i", 0.1125, 0, 0.4132], ["O", "2a", 0, 0, 0], ["O", "4i", 0.1133, 0, 0.7265], ["O", "4i", 0.3442, 0, 0.6188]], "relaxed_in": "r²SCAN", "starting_structure": "a calculated one from the Alexandria database"}, "ground_state": {"method": "r²SCAN", "program": "our DFT code", "energy_above_hull_meV_per_atom": 56, "magnetic_order": "none"}, "notes_on_the_results": {"notes": ["VASP then ran HSE06 on two of the defect's structures and on the perfect cell, with the atoms held. Those are the states that were stable in r²SCAN or might become so, with any other spin that lay lowest in PBEsol but that neither of the two could hold, and the hybrid hasn't tested any other charge. The valence-band top is the perfect cell's highest level, moved by r²SCAN's step from its k-point to the true top, and the gap of 4.3 eV is HSE06's by our DFT code.", "As the Fermi level rises through the gap, the defect's charge goes from +1 to 0. (+1/0) is shallow: no deeper state of its electron was found, and a hydrogen-like model with a calculated band mass of 0.69 free-electron masses binds it by roughly 0.035 eV. No negative state was found to be stable in the gap.", "Counting from the valence-band top, the study from r²SCAN's energies, in the same gap, has (+1/0) shallow, about 0.035 eV from the conduction-band bottom by a hydrogen-like model.", "At a charge of +1, it has 7 O at 2.32 to 2.81 Å, where Ba had 7 O at 2.66 to 2.99 Å.", "In HSE06 some of the charge is in a band at a charge of 0, so that state is left out.", "Where La has a partly filled d or f shell, its levels are less sure, since its structures and spins come from semilocal functionals, and a hybrid too can misplace such a shell. At a charge of −1 the extra electrons spread widely from each of the search's usual starting structures that settled in PBEsol, whose conduction band lies too low. So four distorted starting structures were relaxed again at a k-point where that band lies 0.55 eV higher. None gave a settled structure with those electrons localised in the gap. A DX centre isn't ruled out.", "These further numbers aren't settled. A state at a charge of 0 isn't counted, since some of the charge is in a band. If it is counted, then by HSE06's own states, at +1 and 0, (+1/0) lies 0.11 eV below the conduction-band bottom. The energy of so spread an electron depends on the cell. At its one k-point, the perfect crystal's lowest empty level lies 0.13 eV above the conduction-band bottom, and the electron gains up to 0.10 eV by exchange with itself.", "A shallow level's depth isn't the hybrid's own, since the model takes its mass and permittivity from the study in r²SCAN. HSE06 often makes so wide a gap too narrow, by a few tenths of an eV or, in the widest, by over 2 eV, so levels may lie further from one edge or both than is given, and one just inside the true gap may be missed.", "The remaining notes are on the crystal's structure and ground state.", "Another structure of this formula, one built by analogy in space group Pbam, lies 5 meV per atom below the crystal."]}, "run_times": {"this_property": ["Our DFT code, r²SCAN single point (9 atoms, 72 k-points): 7 s on 4 vCPUs (Intel Xeon Platinum 8488C).", "Our DFT code, HSE06 single point with band energies (9 atoms, 36 k-points, bands at 3 k-points): 29 s on 16 vCPUs (AMD EPYC).", "Our DFT code, r²SCAN single point with band energies (9 atoms, 135 k-points, bands at 4 k-points): 6 s on 4 vCPUs (AMD EPYC 9R45).", "Our DFT code, r²SCAN DFPT Γ-point phonons, permittivity and Born charges with their ground state (9 atoms, 72 k-points, further k-points of its own for the field's response): 19 s on 16 vCPUs (AMD EPYC).", "pydefect, finite-size charge corrections, 11 runs: 2 to 3 s each on 4 vCPUs, summing to 23 s.", "Its runs, timed or not, include those on the perfect crystal, and the semilocal search for the defect's structures."]}}